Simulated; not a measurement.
{"formula": "TaMo5", "space_group": "Cmmm", "property": "orbital make-up of the electronic states", "method": {"name": "r²SCAN, with Löwdin's projections of the states", "program": "our DFT code", "known_error": "In our tests on 61 crystals, our DFT code and VASP agreed within 0.05 eV on a centre and 1 point on a share nine times in ten, but another choice of orbitals often changes a share by 10 to 60% of itself, and typically moves a centre by 0.1 eV, or by 0.3 for an early metal's d and 0.7 for a metal's p."}, "notes": ["Our DFT code projects the states on free atoms' orbitals, made orthogonal by Löwdin's method, and our own script averages over energy, so counts and shares are approximate.", "A shell's centre is the mean energy of the middle 80% of its filled states, over all its element's atoms, and its marks are the means around their 10% and 90% points. Its count includes its share of the bonds, so a formally empty shell has one too.", "Energies are from the Fermi level, and states are counted down to −17 eV. A shell may have gaps between its marks, so its centre is a mean and needn't be a level. Weight in a distant band can pull a mark far out, and the centre too.", "Densities of states are of both spins, and are converged to about 5%, except beside narrow peaks and in dips. Those at the Fermi level are averaged over about 0.1 eV, so beside a steep edge they take in its tail.", "The rest of the states lies in shells that aren't named, such as most elements' outer s, or in no orbital, as between the atoms. Most metals' empty p shells aren't projected on, so their neighbours' counts and shares take in part of that weight.", "These states are calculated without spin–orbit coupling, which would split Ta 5d."], "values": {"filled_shells": {"Ta 5d": {"electrons_per_atom": 3.9, "centre_eV": -2.64, "lower_mark_eV": -4.5, "upper_mark_eV": -0.9}, "Mo 4d": {"electrons_per_atom": 5.2, "centre_eV": -2.76, "lower_mark_eV": -4.6, "upper_mark_eV": -1.0}}, "states_at_the_fermi_level_per_eV_per_atom": 0.47, "mean_states_per_eV_per_atom_in_ranges_from_the_fermi_level": {"−1.5 to 0 eV": 0.77, "−0.3 to 0 eV": 0.45, "0 to 0.3 eV": 0.5, "0 to 1.5 eV": 0.8}, "shares_at_the_fermi_level_percent": {"Mo 4d": 70, "Ta 5d": 15, "the rest": 16}, "states_at_the_fermi_level_per_eV_per_atom_of_its_element": {"Ta 5d": 0.41, "Mo 4d": 0.39}}, "structure": {"cell": {"a": 4.484, "b": 9.523, "c": 4.487}, "sites": [["Ta", "2a", 0, 0, 0], ["Mo", "2c", 0.5, 0, 0.5], ["Mo", "4i", 0, 0.331, 0], ["Mo", "4j", 0, 0.1682, 0.5]], "relaxed_in": "r²SCAN", "starting_structure": "a calculated one from the Alexandria database"}, "ground_state": {"method": "r²SCAN", "program": "our DFT code", "energy_above_hull_meV_per_atom": 7, "magnetic_order": "none"}, "notes_on_the_results": {"notes": ["Within 1.5 eV of the Fermi level the density of states, per eV and atom and averaged over about 0.1 eV, is highest (1.66) at the lower end of that range. Within 1.5 eV of the Fermi level it is lowest (0.43) at −0.45 eV.", "The remaining notes are on the crystal's structure and ground state.", "Another structure of this formula, one from Alexandria in space group C2/m, lies 6 meV per atom below the crystal."]}, "run_times": {"this_property": ["Our DFT code, r²SCAN single point with density of states (6 atoms, 648 k-points, 3,840-point k-mesh for the density of states): 17 s on 16 vCPUs (AMD EPYC)."]}}